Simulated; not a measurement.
{"formula": "TiFeRuGe", "space_group": "F-43m", "property": "lattice thermal conductivity", "of": {"temperature_K": 300}, "method": {"name": "the phonons' Boltzmann equation with three-phonon, four-phonon and isotope scattering, and wave-like tunnelling between branches, on forces from r²SCAN", "program": "The DFT code, phono3py 4.13 and FourPhonon 1.3, with our own scripts for the force constants", "known_error": "In our test of r²SCAN near 300 K on 44 crystals that are bonded in three dimensions, it lay typically 13% above single crystals' measured values and 50% above polycrystals', and one in ten was off by a factor of 2."}, "notes": ["Fe and Ru are ordered here on sites with like surroundings, over which a real sample may mix them at random. The conductivity is the ordered model's. Scattering by disorder is left out, so the disordered alloy's may be several times lower, above all where it mixes unlike masses.", "The conductivity is a mean over directions, for the perfect lattice as it is at 0 K, whether or not that survives to this temperature.", "The force constants were fitted to the forces in 84 randomly displaced supercells, with Born charges found by perturbation theory with r²SCAN.", "The strongest bonds set the cubic forces' share, which says little of a loosely held atom.", "The carriers' medians are weighted by the heat that each mode carries, and that of the free path needn't be the product of the other two. These medians follow whichever modes still carry the heat, so more scattering can raise them.", "Branches are counted from the lowest at each wavevector.", "The phonons' mesh has 3,375 wavevectors, and a listed mode's share of the heat is that of all its equivalent wavevectors together. The modes nearest Γ also stand for the longer waves that the mesh misses, so their shares, and those of the lowest frequencies, depend on the mesh.", "The grains' walls are taken to scatter every phonon.", "Wavevectors q are in the reciprocal axes of the conventional cell.", "The remaining notes are on the crystal's structure and ground state.", "r²SCAN puts the magnetic metals Cr, Fe and Co too low in energy beside many of their compounds, so one that has been made can seem unstable, most of all where that element is among its competing phases.", "In an intermetallic compound, boride, carbide or silicide of a transition metal, the gap in r²SCAN can be too wide as well as too narrow."], "structure": {"cell": {"a": 5.907}, "sites": [["Ti", "4a", 0, 0, 0], ["Fe", "4c", 0.25, 0.25, 0.25], ["Ru", "4d", 0.75, 0.75, 0.75], ["Ge", "4b", 0.5, 0.5, 0.5]], "relaxed_in": "r²SCAN", "starting_structure": "a calculated one from the Open Quantum Materials Database"}, "values": {"conductivity_W_per_m_K": 24, "isotopically_pure_conductivity_W_per_m_K": 28, "conductivity_in_100_nm_grains_W_per_m_K": 16, "frequency_below_which_heat_is_carried_in_100_nm_grains_cm-1": {"50%": 140, "90%": 250}, "percent_of_heat_by_the_lowest_three_branches_in_100_nm_grains": 68, "lattice_thermal_diffusivity_mm2_per_s": 8.1, "isochoric_heat_capacity_MJ_per_m3_K": 2.9, "heat_carriers": {"median_free_path_nm": 36, "median_speed_km_per_s": 3.2, "median_lifetime_ps": 12, "percent_of_heat_capacity_that_carries_half_the_heat": 3.7}, "frequency_below_which_heat_is_carried_cm-1": {"50%": 125, "90%": 240}, "percent_of_heat_by_frequency_cm-1": {"0 to 50": 13, "50 to 100": 20, "100 to 150": 31, "150 to 200": 13, "200 to 250": 15, "250 to 300": 4, "over 300": 3}, "percent_of_heat_by_branch": {"1": 23, "2": 23, "3": 30, "4": 3, "5": 3, "6": 4, "7 to 12": 15}, "modes_that_carry_the_most_heat": [{"branch": 3, "at": "q = (1/15, 1/15, 1/15)", "equivalent_wavevectors": 8, "frequency_cm-1": 44, "speed_km_per_s": 6.6, "lifetime_ps": 51, "percent_of_heat": 3.2}, {"branch": 3, "at": "q = (1/5, 1/15, 1/15)", "equivalent_wavevectors": 24, "frequency_cm-1": 83, "speed_km_per_s": 6.3, "lifetime_ps": 22, "percent_of_heat": 2.7}, {"branch": 1, "at": "q = (1/15, 1/15, 1/15)", "equivalent_wavevectors": 8, "frequency_cm-1": 25, "speed_km_per_s": 3.8, "lifetime_ps": 96, "percent_of_heat": 2.0}, {"branch": 2, "at": "q = (1/15, 1/15, 1/15)", "equivalent_wavevectors": 8, "frequency_cm-1": 25, "speed_km_per_s": 3.8, "lifetime_ps": 96, "percent_of_heat": 2.0}, {"branch": 3, "at": "q = (2/15, 0, 0)", "equivalent_wavevectors": 6, "frequency_cm-1": 51, "speed_km_per_s": 6.6, "lifetime_ps": 42, "percent_of_heat": 1.9}, {"branch": 3, "at": "q = (4/15, 2/15, 0)", "equivalent_wavevectors": 24, "frequency_cm-1": 109, "speed_km_per_s": 5.9, "lifetime_ps": 18, "percent_of_heat": 1.7}, {"branch": 3, "at": "q = (1/3, 1/5, 1/15)", "equivalent_wavevectors": 48, "frequency_cm-1": 140, "speed_km_per_s": 5.2, "lifetime_ps": 11, "percent_of_heat": 1.6}, {"branch": 3, "at": "q = (1/5, 1/5, 1/15)", "equivalent_wavevectors": 24, "frequency_cm-1": 106, "speed_km_per_s": 6.0, "lifetime_ps": 16, "percent_of_heat": 1.6}], "heat_capacity_weighted_anharmonic_linewidth_percent_of_frequency": 0.25, "cubic_forces_at_classical_thermal_displacements_percent_of_harmonic": 11, "four_phonon_percent_of_heat_carrying_phonons_scattering": 7, "tunnelling_percent_of_conductivity": 0}, "ground_state": {"method": "r²SCAN", "program": "dft", "energy_above_hull_meV_per_atom": 84, "magnetic_order": "none"}, "notes_on_the_results": {"notes": ["The conductivity would be 9% higher without four-phonon scattering, and 1% lower in the relaxation-time approximation.", "Our own correction for the longest sound waves, which phono3py's mesh samples poorly, gives 6% of the conductivity.", "By the fitted force constants, the lowest optical mode at Γ is 223 cm⁻¹, with 73% of its kinetic energy on Ge and 15% on Ru; and the lowest mode of the waves that double the cell, at L, is 143 cm⁻¹, moving the atoms mostly across the wavevector, with 52% of its kinetic energy on Ru, 36% on Ge and 12% on Ti. A mode can be low because its atoms are heavy, so these shares needn't show which atom is held most loosely.", "A separate calculation of its harmonic spectrum, by frozen waves, found no imaginary mode at its own wavevectors."]}, "run_times": {"this_property": ["Drawing of randomly displaced supercells: 1 s on 4 vCPUs (AMD EPYC).", "r²SCAN single point, 88 runs: from 11 s (16 atoms, 96 k-points) to 53 s (32 atoms, 120 k-points) on 16 vCPUs (AMD EPYC), summing to 28 min.", "r²SCAN DFPT permittivity and Born charges with their ground state (4 atoms, 9×9×9 k-mesh, 14×14×14 k-mesh for the density and further k-points of its own for the field's response): 66 s on 4 vCPUs (Intel Xeon).", "phono3py and FourPhonon, phonon Boltzmann transport with three-phonon scattering and randomly sampled four-phonon processes, after a fit of force constants to given forces (4 atoms, 3,375 three-phonon q-points): 1.9 min on 16 vCPUs (Intel Xeon).", "Together these used 8.1 vCPU-hours."]}}